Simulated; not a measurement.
{"material": "NiP on GaP(110)", "family": "metallic compounds on III–V and II–VI semiconductors", "design": {"semiconductor": "GaP", "face": "(110)", "contact": "NiP"}, "name": "NiP on GaP(110)", "semiconductor": "GaP", "semiconductor_face": "(110)", "contact": "NiP", "contact_structure": "relaxed from COD 1537574", "contact_space_group": "Pbca", "spin": "none, so any magnetic order is left out", "terminating_element": null, "segregated_element": null, "method": "Periodic cells of alternating semiconductor and contact, each with two interfaces and its own orientation of the contact, which takes the strain. The learned potential PET-MAD chose each cell's endings and arrangement. Our DFT code then relaxed all but the semiconductor's middle in r²SCAN (PAW, 480 eV). A barrier joins r²SCAN's Fermi level to the bulk's HSE06 band edges through the electrostatic potential in that middle, with spin–orbit coupling in the valence edge. It and the interface energy are means of the cell's two interfaces. The interface energy is against the bulk semiconductor and the strained contact, whose strain energy is the learned potential's, at the chemical potentials given, which are in the middle of any range that is left free, and against the pure element for any added atoms. That with no reservoir has each cell at the potentials that favour it least, of those that the two crystals allow. A relaxation has settled once its forces are under 0.12 eV/Å and the next step promises under 0.03 eV, or once they are under 0.35 eV/Å and two steps have gained under 0.03 eV.", "check_against_measurements": {"summary": "This method failed its comparison with measurements on such contacts. Against 47 published barriers of cleanly laid contacts on III–V crystals, nearly all pure metals and two on an antimony-covered face, it was 0.30 eV off (root mean square), and 0.19 eV too low on average. The difference between two contacts on one crystal was 0.22 eV off, which is worse than the 0.17 eV of predicting none, though the difference between two semiconductors under one metal did beat that. These compounds, the ordered alloys and interface energies are unchecked. So these values are this method's, and aren't known to be a real contact's.", "properties": {}}, "notes": ["with one cell, the barrier is that of the arrangement found, and another search could give a different one", "every interface is clean and at 0 K; the search lets the outer 3 to 4 Å of each crystal mix, which for a reactive metal can take up most or all of the contact, as that may be only 11 Å thick", "the search is short and can miss the lowest arrangement, and the barriers have no image lowering or band bending", "the k-mesh is shifted to leave out the zone's centre, so states at a band's very edge aren't sampled; a negative barrier means that the Fermi level lies in the band, and its size is rough", "VASP supplied the band edges' small steps from the k-mesh to the true extrema, and the spin–orbit shift"], "electron_barrier_eV": 1.22, "hole_barrier_eV": 1.01, "hse06_band_gap_eV": 2.23, "interface_energy_J_per_m2": 1.22, "interface_energy_with_no_reservoir_J_per_m2": 1.4, "values_are": "means over the cells", "cells_without_a_result": 0, "barrier_standard_error_eV": 0.14, "barrier_standard_error_is": "from the 0.14 eV by which such a contact's cells usually scatter", "chemical_potentials_against_the_elements_eV": {"Ga": -0.58, "P": -0.47, "Ni": -0.47}, "cells": [{"contact_face": "(001)", "contact_strains_percent": [-2.7, -2.9], "area_angstrom2": 63.0, "formula": "Ga39Ni33P69", "electron_barrier_eV": 1.22, "hole_barrier_eV": 1.01, "interface_energy_J_per_m2": 1.22, "rough_electron_barriers_at_the_semiconductors_upper_and_lower_faces_from_the_field_in_its_middle_eV": [1.16, 1.29], "k_mesh": [4, 4, 1], "largest_force_eV_per_angstrom": 0.052, "relaxation_settled": true, "thickest_mixed_layer_angstrom": 0.0, "contact_atoms": 63, "contact_atoms_over_3.6_angstrom_from_the_semiconductors": 41, "structure_from_the_learned_potential": {"lattice_angstrom": [[3.854, 5.45, 0.0], [-7.707, 5.45, 0.0], [2.456, -0.532, 37.358]], "species": ["P", "P", "P", "P", "P", "P", "P", "P", "Ni", "Ni", "Ni", "Ni", "Ni", "Ni", "Ni", "Ni", "P", "P", "Ga", "P", "Ga", "Ga", "P", "P", "P", "P", "Ga", "P", "Ga", "Ga", "Ga", "Ga", "Ga", "P", "P", "P", "Ga", "P", "Ga", "P", "Ga", "P", "Ga", "P", "Ga", "P", "Ga", "P", "Ga", "P", "Ga", "P", "Ga", "P", "Ga", "P", "Ga", "P", "Ga", "P", "Ga", "P", "Ga", "P", "Ga", "P", "Ga", "P", "Ga", "P", "Ga", "P", "Ga", "P", "Ga", "P", "Ga", "P", "P", "P", "P", "Ga", "Ga", "Ga", "Ga", "Ga", "Ga", "P", "P", "P", "P", "Ga", "P", "Ga", "P", "Ga", "Ni", "P", "P", "P", "Ni", "P", "Ni", "Ni", "Ni", "Ni", "Ni", "Ni", "Ni", "P", "P", "P", "P", "P", "P", "P", "Ni", "Ni", "Ni", "Ni", "Ni", "Ni", "Ni", "Ni", "P", "P", "P", "P", "P", "P", "P", "P", "P", "Ni", "Ni", "Ni", "Ni", "Ni", "Ni", "Ni", "Ni"], "cartesian_positions_angstrom": [[0.023, 3.743, -15.731], [-3.788, 6.651, -15.645], [-1.607, 9.06, -15.76], [2.498, 6.199, -15.582], [-4.309, 8.812, -14.799], [-6.897, 6.513, -14.656], [-2.901, 3.764, -14.682], [-0.527, 6.115, -14.658], [1.317, 3.16, -14.092], [-0.888, 8.139, -13.887], [-0.928, 4.027, -13.659], [-2.563, 5.923, -13.943], [-4.879, 6.828, -13.709], [1.364, 7.155, -13.899], [-2.504, 9.922, -13.911], [3.026, 5.302, -13.55], [0.953, 5.13, -13.035], [-4.317, 4.876, -13.014], [-2.116, 7.942, -11.784], [-3.8, 9.683, -11.697], [-1.98, 2.641, -11.738], [-5.554, 8.062, -11.65], [0.103, 4.027, -11.393], [-3.964, 3.845, -11.187], [1.981, 6.839, -9.694], [-5.74, 6.823, -9.633], [-3.8, 10.911, -9.699], [-1.996, 6.794, -9.675], [-0.006, 5.547, -9.574], [-3.87, 5.433, -9.466], [-5.768, 8.204, -7.727], [-1.951, 8.166, -7.732], [-1.898, 2.726, -7.728], [-3.843, 9.563, -7.743], [0.009, 4.119, -7.697], [-3.856, 4.034, -7.617], [-3.858, 5.455, -5.751], [-1.935, 6.811, -5.789], [-7.696, 5.449, -5.791], [-5.778, 6.828, -5.793], [0.004, 5.464, -5.766], [-1.912, 1.363, -5.792], [-1.927, 8.175, -3.854], [-3.854, 4.088, -3.854], [-5.781, 8.175, -3.854], [-3.854, 9.538, -3.854], [-1.927, 2.725, -3.854], [0.0, 4.088, -3.854], [-3.854, 5.45, -1.927], [-1.927, 6.812, -1.927], [-7.708, 5.45, -1.927], [-5.781, 6.812, -1.927], [0.0, 5.45, -1.927], [-1.927, 1.362, -1.927], [-1.927, 8.175, 0.0], [-3.854, 4.088, 0.0], [-5.781, 8.175, 0.0], [-3.854, 9.538, 0.0], [-1.927, 2.725, 0.0], [0.0, 4.088, 0.0], [-3.854, 5.45, 1.927], [-1.927, 6.812, 1.927], [-7.708, 5.45, 1.927], [-5.781, 6.812, 1.927], [0.0, 5.45, 1.927], [-1.927, 1.362, 1.927], [-1.927, 8.175, 3.854], [-3.854, 4.088, 3.854], [-5.781, 8.175, 3.854], [-3.854, 9.538, 3.854], [-1.927, 2.725, 3.854], [0.0, 4.088, 3.854], [-3.874, 5.444, 5.775], [-1.94, 6.793, 5.771], [-7.703, 5.448, 5.787], [-5.784, 6.822, 5.796], [0.004, 5.454, 5.769], [-1.923, 1.361, 5.778], [0.01, 4.082, 7.686], [-3.885, 4.041, 7.678], [-3.85, 9.562, 7.737], [-1.926, 2.738, 7.691], [-1.967, 8.149, 7.694], [-5.756, 8.176, 7.742], [0.024, 5.506, 9.557], [-3.92, 5.37, 9.603], [-3.849, 10.95, 9.665], [-1.994, 6.72, 9.592], [1.923, 6.855, 9.632], [-5.742, 6.826, 9.683], [0.067, 3.986, 11.336], [-2.078, 8.081, 11.466], [-3.942, 3.94, 11.517], [-1.882, 2.704, 11.598], [-3.809, 9.734, 11.682], [-5.708, 7.977, 11.82], [-6.746, 5.828, 13.177], [0.511, 4.602, 13.346], [-4.743, 4.85, 13.369], [-1.047, 1.524, 13.482], [2.637, 4.732, 13.532], [-2.538, 7.303, 13.683], [0.712, 2.523, 14.602], [0.947, 6.48, 14.712], [-3.094, 5.351, 14.789], [-4.694, 7.102, 13.943], [-0.807, 8.423, 14.728], [-3.079, 9.253, 14.802], [-0.874, 4.362, 14.924], [-6.596, 5.934, 15.52], [-1.23, 6.379, 15.606], [-5.114, 8.886, 15.554], [-2.616, 3.162, 15.552], [-4.503, 6.135, 16.309], [2.1, 5.515, 16.315], [-1.975, 8.693, 16.66], [-4.011, 8.013, 17.295], [0.072, 5.434, 17.142], [-3.864, 4.168, 17.096], [-0.122, 1.118, 17.261], [-1.932, 6.735, 17.827], [1.752, 3.858, 17.913], [-2.017, 2.647, 17.827], [-5.907, 5.256, 17.948], [-0.165, 3.248, 16.639], [0.117, 7.006, 18.713], [-3.857, 9.736, 18.768], [-2.364, 4.699, 18.709], [-6.313, 7.325, 18.784], [-3.25, 7.464, 19.452], [0.568, 4.829, 19.453], [-4.564, 4.447, 19.434], [-0.91, 1.675, 19.476], [-5.019, 6.484, 20.374], [-1.177, 3.802, 20.403], [-1.119, 7.911, 20.313], [2.606, 5.118, 20.426], [-3.133, 5.171, 21.015], [0.633, 2.205, 20.987], [0.685, 6.424, 21.022], [-3.161, 9.14, 20.923]]}, "structure_relaxed_in_r2scan": {"lattice_angstrom": [[3.854, 5.45, 0.0], [-7.707, 5.45, 0.0], [2.442, -0.448, 37.394]], "species": ["P", "P", "P", "P", "P", "P", "P", "P", "Ni", "Ni", "Ni", "Ni", "Ni", "Ni", "Ni", "Ni", "P", "P", "Ga", "P", "Ga", "Ga", "P", "P", "P", "P", "Ga", "P", "Ga", "Ga", "Ga", "Ga", "Ga", "P", "P", "P", "Ga", "P", "Ga", "P", "Ga", "P", "Ga", "P", "Ga", "P", "Ga", "P", "Ga", "P", "Ga", "P", "Ga", "P", "Ga", "P", "Ga", "P", "Ga", "P", "Ga", "P", "Ga", "P", "Ga", "P", "Ga", "P", "Ga", "P", "Ga", "P", "Ga", "P", "Ga", "P", "Ga", "P", "P", "P", "P", "Ga", "Ga", "Ga", "Ga", "Ga", "Ga", "P", "P", "P", "P", "Ga", "P", "Ga", "P", "Ga", "Ni", "P", "P", "P", "Ni", "P", "Ni", "Ni", "Ni", "Ni", "Ni", "Ni", "Ni", "P", "P", "P", "P", "P", "P", "P", "Ni", "Ni", "Ni", "Ni", "Ni", "Ni", "Ni", "Ni", "P", "P", "P", "P", "P", "P", "P", "P", "P", "Ni", "Ni", "Ni", "Ni", "Ni", "Ni", "Ni", "Ni"], "cartesian_positions_angstrom": [[0.055, 3.734, -15.722], [-3.757, 6.676, -15.635], [-1.621, 9.098, -15.767], [2.487, 6.223, -15.594], [-4.323, 8.814, -14.838], [-6.898, 6.502, -14.692], [-2.869, 3.727, -14.699], [-0.55, 6.106, -14.692], [1.321, 3.154, -14.096], [-0.88, 8.13, -13.896], [-0.903, 4.054, -13.596], [-2.578, 5.868, -13.935], [-4.875, 6.825, -13.707], [1.346, 7.127, -13.891], [-2.518, 9.877, -13.924], [3.02, 5.296, -13.586], [0.982, 5.117, -13.013], [-4.372, 4.894, -12.998], [-2.124, 7.942, -11.802], [-3.797, 9.681, -11.699], [-2.029, 2.63, -11.746], [-5.53, 8.028, -11.684], [0.107, 3.995, -11.396], [-3.991, 3.858, -11.184], [1.972, 6.837, -9.695], [-5.745, 6.837, -9.629], [-3.798, 10.911, -9.703], [-1.986, 6.789, -9.683], [-0.006, 5.526, -9.575], [-3.872, 5.448, -9.463], [-5.763, 8.208, -7.722], [-1.953, 8.164, -7.742], [-1.902, 2.728, -7.735], [-3.84, 9.569, -7.744], [0.01, 4.114, -7.692], [-3.858, 4.041, -7.623], [-3.858, 5.456, -5.752], [-1.934, 6.815, -5.792], [-7.695, 5.45, -5.791], [-5.776, 6.83, -5.791], [0.002, 5.464, -5.768], [-1.913, 1.367, -5.795], [-1.927, 8.175, -3.854], [-3.854, 4.088, -3.854], [-5.781, 8.175, -3.854], [-3.854, 9.538, -3.854], [-1.927, 2.725, -3.854], [0.0, 4.088, -3.854], [-3.854, 5.45, -1.927], [-1.927, 6.812, -1.927], [-7.708, 5.45, -1.927], [-5.781, 6.812, -1.927], [0.0, 5.45, -1.927], [-1.927, 1.362, -1.927], [-1.927, 8.175, 0.0], [-3.854, 4.088, 0.0], [-5.781, 8.175, 0.0], [-3.854, 9.538, 0.0], [-1.927, 2.725, 0.0], [0.0, 4.088, 0.0], [-3.854, 5.45, 1.927], [-1.927, 6.812, 1.927], [-7.708, 5.45, 1.927], [-5.781, 6.812, 1.927], [0.0, 5.45, 1.927], [-1.927, 1.362, 1.927], [-1.927, 8.175, 3.854], [-3.854, 4.088, 3.854], [-5.781, 8.175, 3.854], [-3.854, 9.538, 3.854], [-1.927, 2.725, 3.854], [0.0, 4.088, 3.854], [-3.862, 5.437, 5.779], [-1.93, 6.792, 5.77], [-7.69, 5.449, 5.778], [-5.767, 6.822, 5.792], [0.01, 5.442, 5.776], [-1.916, 1.354, 5.778], [0.022, 4.06, 7.687], [-3.861, 4.034, 7.684], [-3.824, 9.558, 7.713], [-1.918, 2.71, 7.705], [-1.942, 8.137, 7.697], [-5.733, 8.182, 7.73], [0.046, 5.439, 9.58], [-3.886, 5.357, 9.612], [-3.815, 10.954, 9.621], [-1.946, 6.692, 9.582], [1.931, 6.824, 9.645], [-5.707, 6.827, 9.663], [0.02, 3.946, 11.392], [-2.026, 8.069, 11.436], [-3.906, 3.938, 11.546], [-1.888, 2.612, 11.672], [-3.666, 9.74, 11.6], [-5.822, 7.868, 11.831], [-6.773, 5.765, 13.189], [0.591, 4.61, 13.38], [-4.726, 4.888, 13.354], [-1.102, 1.306, 13.515], [2.726, 4.275, 13.337], [-2.542, 7.361, 13.7], [0.682, 2.514, 14.655], [0.879, 6.564, 14.788], [-3.092, 5.433, 14.824], [-4.702, 7.106, 13.872], [-0.807, 8.488, 14.728], [-3.066, 9.27, 14.863], [-0.867, 4.432, 14.909], [-6.59, 5.95, 15.538], [-1.24, 6.448, 15.643], [-5.14, 9.01, 15.516], [-2.618, 3.229, 15.561], [-4.527, 6.153, 16.346], [2.017, 5.54, 16.382], [-1.982, 8.674, 16.683], [-4.065, 8.066, 17.294], [-0.022, 5.395, 17.211], [-3.902, 4.176, 17.129], [-0.15, 1.111, 17.302], [-1.987, 6.76, 17.856], [1.697, 3.895, 17.995], [-2.051, 2.638, 17.821], [-5.924, 5.282, 17.993], [-0.244, 3.243, 16.616], [0.063, 7.05, 18.699], [-3.938, 9.816, 18.742], [-2.343, 4.702, 18.709], [-6.324, 7.342, 18.77], [-3.265, 7.482, 19.503], [0.535, 4.887, 19.525], [-4.56, 4.488, 19.466], [-0.963, 1.739, 19.532], [-5.069, 6.497, 20.362], [-1.194, 3.872, 20.466], [-1.141, 7.958, 20.293], [2.581, 5.159, 20.465], [-3.108, 5.311, 20.988], [0.655, 2.34, 20.954], [0.712, 6.559, 21.022], [-3.142, 9.251, 20.882]]}}], "notes_on_the_results": {"notes": ["the search could add or remove atoms at the chemical potentials given, as if from a reservoir, and the interface energy includes what that gained; had the two crystals been their only source, with pure elements left over, the same cells would give 1.40 J/m², or less if those elements reacted in turn"]}, "run_times": ["structure search with the learned potential PET-MAD (141 atoms): 758 s on 16 vCPUs (AMD EPYC).", "r²SCAN relaxation in our DFT code (141 atoms): 181 s on 16 vCPUs (Intel Xeon).", "r²SCAN single point in our DFT code (141 atoms): 657 s on 16 vCPUs (AMD EPYC)."]}